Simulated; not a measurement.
{"formula": "Fr4RhO4", "space_group": "C2/m", "property": "electric field gradients and quadrupole couplings", "method": {"name": "r²SCAN+rVV10", "program": "dft", "known_error": "In our tests on 74 crystals, none a known magnet or with a U, 83 quadrupole couplings lay typically 10% from the measured ones, but small ones can be far off, and in four salts with nearly degenerate d orbitals Fe's Mössbauer splittings were mostly 1.6 to 3 times too large."}, "notes": ["The gradients are for atoms at rest. Vzz is the tensor's principal value of largest size. A coupling is the size of eQVzz/h, for the isotope's tabulated quadrupole moment Q (Stone, IAEA, INDC(NDS)-0833, 2021). A site's number counts its element's sites in the structure's order.", "We haven't compared a gradient at Fr1 and Fr2 with measurement, so the known error doesn't cover it.", "The gradients are those of the magnetic state, whose order, uneven filling of the orbitals or slight distortion can give a site a gradient or an asymmetry that the structure's symmetry forbids. Where it makes a site's atoms differ, the largest is given. An NQR line leaves out the hyperfine field of that order, which would split it.", "The values leave out spin–orbit coupling.", "The remaining notes are on the crystal's structure and ground state.", "Nearly all the compounds of Fr from which the hull is built are copies of like elements' compounds, so a missing competing phase is likelier than usual.", "Without a U, the gap in r²SCAN+rVV10 of a compound with moments on an open d shell can be several times too narrow.", "The magnetic orders were compared without spin–orbit coupling, which is strong on Rh, and can change which is lowest.", "r²SCAN+rVV10 can choose the wrong magnetic order, or give one to a crystal that really has none."], "structure": {"cell": {"a": 10.601, "b": 6.759, "c": 6.755, "beta": 109.21}, "sites": [["Fr", "4i", 0.1892, 0, 0.5875], ["Fr", "4i", 0.3885, 0, 0.1666], ["Rh", "2a", 0, 0, 0], ["O", "8j", 0.1091, 0.2003, 0.1746]], "relaxed_in": "r²SCAN+rVV10", "starting_structure": "a guess, made by putting other elements into another crystal's structure, with its cell estimated from like compounds, by learned potentials and a fit to DFT's volumes"}, "values": {"sites": {"Fr1": {"Vzz_1e21_V_per_m2": -33.8, "asymmetry": 0.75}, "Fr2": {"Vzz_1e21_V_per_m2": 36.3, "asymmetry": 0.49}, "Rh": {"Vzz_1e21_V_per_m2": 11.8, "asymmetry": 0.04}, "O": {"Vzz_1e21_V_per_m2": -6.94, "asymmetry": 0.06, "Vzz_axis": "at 90° to its shortest bond (to Rh)", "isotope": "17O", "quadrupole_coupling_size_MHz": 4.3, "highest_NQR_line_MHz": 1.29}}}, "ground_state": {"method": "r²SCAN+rVV10", "program": "dft", "energy_above_hull_meV_per_atom": 0, "magnetic_order": "antiferromagnetic"}, "notes_on_the_results": {"notes": ["Among the atoms of O, Vzz lies along 2 different directions.", "By Löwdin's projections, O's p orbital along the axis of Vzz holds 1.81 electrons, and the two across it 1.65 each on average. These counts move charge from anions to cations, so they compare only between sites with like neighbours, and to about 0.03 electron. In our tests an imbalance of under 0.2 electron followed the gradient poorly."]}, "run_times": {"this_property": ["r²SCAN+rVV10 single point with electric field gradients (18 atoms, 90 k-points, spin-polarised): 37 s on 16 vCPUs (Intel Xeon).", "r²SCAN+rVV10 single point (18 atoms, 90 k-points, spin-polarised): 54 s on 16 vCPUs (Intel Xeon).", "Together these used 24 vCPU-minutes."]}}